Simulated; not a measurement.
{"formula": "La2Pt4AlSi3", "space_group": "P-4m2", "property": "electron–phonon coupling and superconductivity", "method": {"name": "An attempt at harmonic phonons and their coupling to the electrons by linear response in PBEsol, with spin–orbit coupling", "program": "dft", "known_error": "In our tests on 11 heavy superconductors it gave 0.4 to 3.4 times the measured transition temperatures, and typically 0.8 times."}, "notes": ["The second relaxation has no spin–orbit coupling.", "It's in PBEsol since we don't run r²SCAN's linear response with spin–orbit coupling."], "values": {"electron_phonon_coupling_lambda": null, "superconducting_temperature_K": null}, "structure": {"cell": {"a": 4.295, "c": 10.051}, "sites": [["La", "2g", 0, 0.5, 0.2516], ["Pt", "1a", 0, 0, 0], ["Pt", "1b", 0.5, 0.5, 0], ["Pt", "2g", 0, 0.5, 0.6301], ["Al", "1c", 0.5, 0.5, 0.5], ["Si", "1d", 0, 0, 0.5], ["Si", "2g", 0, 0.5, 0.8737]], "relaxed_in": "r²SCAN", "starting_structure": "a calculated one from the Alexandria database"}, "ground_state": {"method": "r²SCAN", "program": "dft", "energy_above_hull_meV_per_atom": 0, "magnetic_order": "none"}, "notes_on_the_results": {"notes": ["No value is given. In PBEsol it has an imaginary harmonic phonon, of 2.4i meV at q = (0.25, 0.25, 0.5) in the reciprocal axes of the cell that is given. The crystal may distort, or be held by its atoms' own motion, or the functional may be wrong. A mode this small can also come from too few k-points. In that phonon, Pt has 75% of the atoms' mean square displacement and Si 24%. That displacement is 100% in the plane of a and b. Of the mean square motion between Pt and its nearest neighbours (Si and Al), 14% is along the bonds and the rest across them. The interpolated phonons have a larger imaginary one, of 3.4i meV, which may be a real instability or the interpolation's fault. For the linear response, the crystal was first relaxed again in PBEsol, where its volume is 2.1% smaller."]}, "run_times": {"this_property": ["PBEsol single point, 2 runs (10 atoms): 11 s (64 k-points) and 26 s (486 k-points) on 4 vCPUs (Intel Xeon).", "PBEsol relaxation (10 atoms, 196 k-points, 5 steps): 23 s on 4 vCPUs (Intel Xeon).", "PBEsol+SOC DFPT electron–phonon coupling with its ground state, Boltzmann resistivity and Eliashberg equations, completed despite an imaginary phonon (10 atoms, 216 k-points, 8-point q-mesh, 4,096-point fine k- and q-mesh): 3.0 h on 60 vCPUs (Intel Xeon).", "Together these used 180 vCPU-hours."]}}